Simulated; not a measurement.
{"formula": "Ba5Ga2Se8", "space_group": "Cmce", "property": "relaxed structure and formation energy", "method": {"name": "r²SCAN+rVV10", "program": "dft"}, "notes": ["A learned potential took the relaxation's first steps, and DFT finished it. No distortion of lower symmetry was looked for, except any that an order of spins or orbitals brings, so the crystal may be unstable against one.", "The hull is built from a list of measured and predicted phases of these elements, in the same method. Most of those were relaxed by a learned potential and then loosely by DFT, which in a few left the potential's cell as it was.", "A label such as Ba1 counts that element's sites, in the structure's order.", "The formation energy is relative to bcc Ba, α-Ga and trigonal Se.", "Our list of phases has no other structure of this formula, so none was compared.", "The gap in r²SCAN+rVV10 is typically 20 to 30% too narrow, by our tests."], "structure": {"cell": {"a": 23.483, "b": 12.485, "c": 12.229}, "sites": [["Ba", "8e", 0.25, 0.2451, 0.25], ["Ba", "16g", 0.0968, 0.1575, 0.5049], ["Ba", "16g", 0.1, 0.0032, 0.8445], ["Ga", "8d", 0.2499, 0, 0], ["Ga", "8f", 0, 0.1864, 0.2299], ["Se", "8f", 0, 0.0229, 0.348], ["Se", "8f", 0, 0.1465, 0.0308], ["Se", "16g", 0.0928, 0.2448, 0.7575], ["Se", "16g", 0.1866, 0.0006, 0.6521], ["Se", "16g", 0.1873, 0.1517, 0.0016]], "relaxed_in": "r²SCAN+rVV10", "before_relaxation": {"source": "a calculated one from the Materials Project", "space_group": "Cmce", "cell": {"a": 23.856, "b": 12.693, "c": 12.429}, "sites": [["Ba", "8e", 0.25, 0.2452, 0.25], ["Ba", "16g", 0.0968, 0.1583, 0.5048], ["Ba", "16g", 0.1001, 0.0031, 0.8434], ["Ga", "8d", 0.2499, 0, 0], ["Ga", "8f", 0, 0.1863, 0.2301], ["Se", "8f", 0, 0.0239, 0.3481], ["Se", "8f", 0, 0.1461, 0.0322], ["Se", "16g", 0.0928, 0.2449, 0.7575], ["Se", "16g", 0.1865, 0.0007, 0.6515], ["Se", "16g", 0.1871, 0.1509, 0.0018]]}}, "values": {"formation_energy_eV_per_atom": -1.884, "energy_above_hull_meV_per_atom": 0, "cohesive_energy_eV_per_atom": 4.47, "band_gap_eV": 2.36, "gap_is_direct": true, "least_direct_gap_eV": 2.36, "density_g_per_cm3": 5.4, "volume_Å3_per_atom": 29.88, "magnetic_order": "none", "dimensions_of_bonding": 3, "is_polar": false, "nearest_neighbours_Å": {"Ga–Se": 2.37, "Ba–Se": 3.11}, "neighbours": {"Ba1": "10 Se at 3.57 to 3.71 Å", "Ba2": "8 Se at 3.19 to 3.67 Å", "Ba3": "8 Se at 3.11 to 3.73 Å and 1 Ga at 3.46 Å", "Ga1": "4 Se (2 at 2.38 and 2 at 2.40 Å) [GaSe₄ tetrahedron, angles 103 to 113°]", "Ga2": "4 Se (2 at 2.37, 1 at 2.49 and 1 at 2.50 Å) [GaSe₄ tetrahedron, angles 102 to 134°]", "Se1 and Se2": "1 Ga at 2.49 to 2.50 Å and 6 Ba at 3.34 to 3.73 Å", "Se3, Se4 and Se5": "1 Ga at 2.37 to 2.40 Å and 5 Ba at 3.11 to 3.71 Å"}, "shortest_distances_of_other_pairs_Å": {"Ba–Ba": 3.8}, "lowest_mixture_of_other_formulas": [{"formula": "Ba2Ga2Se5", "space_group": "Pbca", "share_of_atoms": 0.6, "formation_energy_eV_per_atom": -1.531, "structure_is_by_analogy": true}, {"formula": "BaSe", "space_group": "Fm-3m", "share_of_atoms": 0.4, "formation_energy_eV_per_atom": -2.395, "structure_is_from": "the Materials Project"}], "energy_above_that_mixture_meV_per_atom": -7}, "notes_on_the_results": {"notes": ["Through its 10 Se, Ba1 shares faces with 8 Ba, edges with 4 Ba and 4 Ga, and corners with 8 Ba and 2 Ga. Through its 8 Se, Ba2 shares faces with 8 Ba, edges with 1 Ba and 3 Ga, and corners with 8 Ba and 2 Ga. Through its 8 Se, Ba3 shares faces with 8 Ba and 1 Ga, edges with 1 Ba and 1 Ga, and corners with 8 Ba and 3 Ga. Through its 4 Se, Ga1 shares edges with 8 Ba, and corners with 4 Ba. Through its 4 Se, Ga2 shares faces with 2 Ba, edges with 4 Ba, and corners with 8 Ba.", "The relaxed crystal is itself among the listed phases, one from the Materials Project, and the Materials Project or the COD lists a sample in its space group.", "No moments survive from a start with parallel spins.", "The band gap is direct, at Γ."], "on_the_method": {"known_error": "On compounds with a large volume per atom in our tests, it missed measured formation enthalpies by 0.06 eV per atom and volumes by 1.7% on average. Its competing phases and elements may have used any of our builds. Put on one zero, their energies agreed within 0.13 meV per atom in nine of ten, but about one magnetic run in fifty ended in another state."}}, "run_times": {"relaxation_and_ground_state": ["The learned potential PET-MAD, first guess at the structure, which DFT may not use (60 atoms): 9 s on 4 vCPUs (AMD EPYC).", "r²SCAN+rVV10 single point, 2 runs (60 atoms): 27 s (3×3×3 k-mesh) and 44 s (6 k-points, spin-polarised) on 16 vCPUs (AMD EPYC).", "r²SCAN+rVV10 relaxation (60 atoms, 6 k-points, 5 steps): 46 s on 16 vCPUs (AMD EPYC).", "r²SCAN+rVV10 single point with band energies, 2 runs (60 atoms, 6 k-points): 22 s (bands at 4 k-points) and 61 s (bands at 24 k-points) on 16 vCPUs (AMD EPYC).", "Together these used 54 vCPU-minutes."]}}